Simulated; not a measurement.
{"formula": "Li3SbS4", "space_group": "I-42m", "property": "relaxed structure and formation energy", "method": {"name": "r²SCAN", "program": "dft", "known_error": "On compounds other than oxides and halides in our tests, it missed measured formation enthalpies by 0.06 eV per atom and volumes by 1.6% on average. Its competing phases and elements may have used any of our builds. Put on one zero, their energies agreed within 0.13 meV per atom in nine of ten, but about one magnetic run in fifty ended in another state."}, "notes": ["A learned potential took the relaxation's first steps, and DFT finished it. No distortion of lower symmetry was looked for, except any that an order of spins or orbitals brings, so the crystal may be unstable against one.", "The values with spin–orbit coupling rest on a further run, with no atom moved. All the others leave it out.", "The hull is built from a list of measured and predicted phases of these elements, in the same method. Most of those were relaxed by a learned potential and then loosely by DFT, which in a few left the potential's cell as it was.", "A label such as Li1 counts that element's sites, in the structure's order.", "The formation energy is relative to bcc Li, rhombohedral Sb and orthorhombic S₈.", "The relaxed crystal is itself among the listed phases, one from the Materials Project.", "The gap in r²SCAN is typically 20 to 30% too narrow, by our tests."], "values": {"formation_energy_eV_per_atom": -0.99, "energy_above_hull_meV_per_atom": 0, "cohesive_energy_eV_per_atom": 3.38, "band_gap_eV": 2.64, "gap_is_direct": false, "least_direct_gap_eV": 2.68, "density_g_per_cm3": 2.58, "volume_Å3_per_atom": 21.79, "magnetic_order": "none", "formation_energy_with_spin_orbit_eV_per_atom": -0.987, "band_gap_with_spin_orbit_eV": 2.62, "least_direct_gap_with_spin_orbit_eV": 2.68, "dimensions_of_bonding": 3, "is_polar": false, "nearest_neighbours_Å": {"Sb–S": 2.35, "Li–S": 2.42}, "neighbours": {"Li1": "4 S at 2.50 Å [LiS₄ tetrahedron]", "Li2": "4 S at 2.42 Å [LiS₄ tetrahedron]", "Sb": "4 S at 2.35 Å [SbS₄ tetrahedron]", "S": "1 Sb at 2.35 Å and 3 Li (2 at 2.42 and 1 at 2.50 Å)"}, "shortest_distances_of_other_pairs_Å": {"Li–Li": 3.93, "Li–Sb": 3.93}, "lowest_mixture_of_other_formulas": [{"formula": "Li3SbS3", "space_group": "Pna2_1", "share_of_atoms": 0.875, "formation_energy_eV_per_atom": -1.103, "structure_is_from": "the Materials Project"}, {"formula": "S", "share_of_atoms": 0.125}], "energy_above_that_mixture_meV_per_atom": -25}, "structure": {"cell": {"a": 5.653, "c": 10.911}, "sites": [["Li", "2a", 0, 0, 0], ["Li", "4d", 0, 0.5, 0.25], ["Sb", "2b", 0, 0, 0.5], ["S", "8i", 0.2389, 0.2389, 0.3746]], "relaxed_in": "r²SCAN", "before_relaxation": {"source": "a calculated one from the Materials Project", "space_group": "I-42m", "cell": {"a": 5.628, "c": 10.943}, "sites": [["Li", "2a", 0, 0, 0], ["Li", "4d", 0, 0.5, 0.25], ["Sb", "2b", 0, 0, 0.5], ["S", "8i", 0.2399, 0.2399, 0.3747]]}}, "notes_on_the_results": {"notes": ["Through its 4 S, each Li shares corners with 8 Li (Li–S–Li 106 to 111°) and 4 Sb. Through its 4 S, Sb shares corners with 12 Li.", "Another structure of this formula, one from the Materials Project in space group Pmn2_1, lies 5 meV per atom below the crystal, which counts as a tie, and has nearly the same volume.", "No moments survive from a start with parallel spins.", "The band gap is indirect, from Γ to the zone-boundary point k = (0.5, 0.5, 0). The least direct gap lies at the zone-boundary point k = (0.5, 0.5, 0). Here k is in the reciprocal axes of the conventional cell."]}, "run_times": {"relaxation_and_ground_state": ["The learned potential PET-MAD, first guess at the structure, which DFT may not use (8 atoms): 16 s on 4 vCPUs (AMD EPYC).", "r²SCAN single point, 3 runs (8 atoms): from 8 s (75 k-points, spin-polarised) to 8 s (32 k-points) on 4 vCPUs, summing to 24 s.", "r²SCAN relaxation (8 atoms, 75 k-points, 5 steps): 8 s on 4 vCPUs (AMD EPYC).", "r²SCAN single point with band energies, 2 runs (8 atoms, 75 k-points): 7 s (bands at 38 k-points) and 7 s (bands at 13 k-points) on 4 vCPUs (AMD EPYC).", "r²SCAN+SOC single point with band energies (8 atoms, 32 k-points, bands at 7 k-points): 16 s on 4 vCPUs (Intel Xeon).", "Together these used 5.2 vCPU-minutes."]}}